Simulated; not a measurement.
{"formula": "Ca2InNbO6", "space_group": "P2_1/c", "property": "Seebeck coefficient against doping and temperature", "of": {"carriers": "holes"}, "method": {"name": "Boltzmann equation at a constant relaxation time, on r²SCAN's bands with spin–orbit coupling", "program": "The DFT code and BoltzTraP2 26.3.1", "known_error": "In our only tests with gaps over 1 eV in r²SCAN, on three oxides and TiCoSb, whose gaps reach 2.2 eV, it fell short of all 14 measured coefficients, typically by a third."}, "notes": ["BoltzTraP2 interpolated the bands from 196 k-points that symmetry leaves distinct, and misses further points near the edges by about 2 meV.", "Each mass is that of one parabolic band with as many holes and the same conductivity or Seebeck coefficient.", "The values without an axis are for grains of all orientations side by side. In so low a symmetry the axes are the conductivity's principal ones, which are found anew at each doping and temperature.", "While one sign of carrier conducts, the coefficient depends on how the relaxation time changes with energy, and not on its length. The second set of values has scattering in proportion to the density of states, which in doped crystals missed measurements by more, nearly always falling short, and sometimes had the wrong sign.", "Doping only moves the Fermi level in the static crystal's bands, which is crude at 10²¹ per cm³. Phonon drag and polarons are left out, and whether the crystal can be so doped or so heated isn't calculated.", "The remaining notes are on the crystal's structure and ground state.", "In a wide-gap oxide of Ti, V, Nb, Ta, Mo or W, the gap in r²SCAN is typically 0 to 15% below the measured edge of absorption, by our tests."], "caution": "Some of these results are doubtful; see the notes after them.", "values": {"net_doping_per_cm3": [1e+18, 1e+19, 1e+20, 1e+21], "seebeck_coefficient_microvolt_per_K": {"300 K": [775, 576, 378, 184], "600 K": [847, 649, 450, 254], "900 K": [890, 691, 493, 296]}, "seebeck_coefficient_with_scattering_by_density_of_states_microvolt_per_K": {"300 K": [724, 526, 328, 139], "600 K": [810, 612, 414, 218], "900 K": [862, 664, 465, 269]}, "seebeck_coefficient_by_axis_microvolt_per_K": {"best conducting": {"300 K": [771, 573, 375, 184], "600 K": [850, 652, 454, 258], "900 K": [891, 693, 494, 297]}, "second": {"300 K": [770, 572, 374, 178], "600 K": [840, 641, 443, 246], "900 K": [882, 684, 486, 288]}, "third": {"300 K": [786, 587, 389, 191], "600 K": [852, 654, 456, 258], "900 K": [896, 698, 500, 303]}}, "conductivity_over_relaxation_time_1e18_per_ohm_m_s": {"300 K": [0.0059, 0.059, 0.58, 5.2], "600 K": [0.0033, 0.033, 0.33, 3.1], "900 K": [0.0024, 0.024, 0.23, 2.3]}, "conductivity_over_relaxation_time_by_axis_1e18_per_ohm_m_s": {"best conducting": {"300 K": [0.0065, 0.065, 0.64, 5.6], "600 K": [0.0037, 0.037, 0.37, 3.5], "900 K": [0.0027, 0.027, 0.27, 2.6]}, "second": {"300 K": [0.0064, 0.064, 0.63, 5.6], "600 K": [0.0035, 0.035, 0.34, 3.2], "900 K": [0.0024, 0.024, 0.23, 2.2]}, "third": {"300 K": [0.0047, 0.047, 0.47, 4.3], "600 K": [0.0028, 0.028, 0.28, 2.7], "900 K": [0.002, 0.02, 0.2, 2.0]}}, "fermi_level_below_the_valence_band_top_eV": {"300 K": [-0.18, -0.12, -0.06, 0.01], "600 K": [-0.42, -0.3, -0.18, -0.06], "900 K": [-0.68, -0.5, -0.32, -0.14]}, "conductivity_mass_in_electron_masses": {"300 K": [4.8, 4.8, 4.8, 5.4], "600 K": [8.4, 8.4, 8.5, 9.0], "900 K": [12, 12, 12, 12]}, "seebeck_mass_in_electron_masses": {"300 K": [8.8, 8.8, 8.8, 8.4], "600 K": [7.7, 7.7, 7.7, 7.5], "900 K": [7.2, 7.2, 7.2, 7.1]}, "highest_power_factor_over_relaxation_time_1e10_W_per_m_K2_s": {"300 K": 18, "600 K": 20, "900 K": 20}, "doping_at_that_power_factor_per_cm3": {"300 K": 1e+21, "600 K": 1e+21, "900 K": 1e+21}, "seebeck_coefficient_at_that_power_factor_microvolt_per_K": {"300 K": 184, "600 K": 254, "900 K": 296}, "gap_of_these_bands_eV": 4.04}, "structure": {"cell": {"a": 5.512, "b": 5.722, "c": 9.634, "beta": 124.74}, "sites": [["Ca", "4e", 0.2327, 0.0552, 0.7473], ["In", "2a", 0, 0, 0], ["Nb", "2d", 0.5, 0, 0.5], ["O", "4e", 0.1564, 0.1897, 0.4486], ["O", "4e", 0.2547, 0.7123, 0.4403], ["O", "4e", 0.3669, 0.0407, 0.2609]], "relaxed_in": "r²SCAN", "starting_structure": "a calculated one from the Open Quantum Materials Database"}, "ground_state": {"method": "r²SCAN", "program": "dft", "energy_above_hull_meV_per_atom": 0, "magnetic_order": "none"}, "notes_on_the_results": {"notes": ["The bands have a gap of 4.04 eV, against a gap of 4.04 eV without spin–orbit coupling.", "Within 0.3 eV of their top, the valence bands have maxima at a point near k = (0.25, 0.32, −0.33) (4 valleys), at the zone-boundary point k = (0.5, 0, −0.5) (one valley, 0.04 eV lower), at the zone-boundary point k = (0.5, 0, 0) (one valley, 0.10 eV lower), at the zone-boundary point k = (0.5, 0, −0.5) (one valley, 0.12 eV lower) and further off at other points. Here k is in the reciprocal axes of the conventional cell. Valleys with a barrier of under 15 meV between them count as one.", "The highest power factor is sought among the dopings of 10¹⁷ to 10²¹ per cm³ that give the coefficient the carriers' own sign, and leave the Fermi level within 0.5 eV of the gap. At 300, 600 and 900 K it is still rising at one of those limits."]}, "run_times": {"this_property": ["r²SCAN+SOC single point with band energies, 2 runs (20 atoms, 36 k-points): 32 s (bands at 48 k-points) and 1.8 min (bands at 188 k-points) on 16 vCPUs (AMD EPYC).", "BoltzTraP2, band interpolation and Boltzmann transport (20 atoms, 22 bands, 196 irreducible k-points): 8 s on 4 vCPUs (AMD EPYC).", "BoltzTraP2, band interpolation and search for valleys (20 atoms, 22 bands, 196 irreducible k-points): 3 s on 4 vCPUs (AMD EPYC).", "Together these used 38 vCPU-minutes."]}}